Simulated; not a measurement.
{"reaction": "[In(HO₂)₂(H₂O)₄]⁺ + HO₂⁻ ⇌ [In(HO₂)₃(H₂O)₃] + H₂O", "what": "Binding of HO₂⁻, to give In(III) with 3 × peroxide, at a net charge of 0", "ligand": {"name": "peroxide", "as_a_neutral_molecule": "H₂O₂", "SMILES_without_its_movable_protons,_and_with_its_donors_numbered": "[O-:1][O-:2]"}, "about": "An equilibrium in water at 25 °C and infinite dilution, of the sort that decides what wet etches, cleans and polishes dissolve and keep in solution. A complex here has one central atom, and is given in its lowest form found, with whatever number of bound waters that has. Ions and ligands are crossed to fill series, so many of these species would really precipitate, polymerise or react further, or form too slowly to be seen, and none of that is considered.", "series": ["Binding of HO₂⁻, to give M(III) with 3 × peroxide, at a net charge of 0", "Binding of L, with a charge of −1, to give In(III) with 3 × L, at a net charge of 0", "Binding of HO₂⁻, to give In(III) with n × peroxide, at a net charge of +3 − n"], "method": {"solvent": "There are two models of the water, both inside a continuum. The fuller one gives each solute 12 explicit outer waters, beyond any that are bound to its centre. The other has no outer waters. The continuum has no hydrogen bonds, and hydrates small or highly charged ions too weakly, so without outer waters a reaction that neutralises charge is often too favourable by many powers of ten.", "structures": "The learned potential OrbMol-v2, with a cheap continuum and corrections from DFT, searched the number of bound waters, the donors, the protons' places, the shape and the conformation. The lowest forms were then relaxed in B3LYP-D4 by PySCF, in C-PCM water with SMD's radii, with def2-SVP on H to F, def2-TZVP on heavier atoms (less the main groups' f functions), and diffuse functions on N, chalcogens and halogens. They were ranked by their free energy in ωB97M-V, the main method, less 8 kJ/mol for each bound water, which is our estimate of its gain from outer waters. The lowest was given outer waters, as were any close second and any likely form with one or two more bound waters, which may last only among outer ones. The lowest of those was then taken, by that method and the potential's vibrations, or by DFT's own where those were in doubt. It's used in every method. The model with no outer waters uses the form from which that cluster was begun, which needn't be its own lowest. Except under its clusters, a species is described below as it is with no outer waters.", "outer_waters": "The learned potential searched about 250 arrangements of the outer waters on that form, and B3LYP-D4 relaxed the whole of the likeliest cluster in which the solute keeps its protons and ligands. Its vibrations are from one-sided differences of DFT's forces, less the potential's estimate of their anharmonic error. A solute X has the chemical potential of X(H₂O)₁₂, less that of (H₂O)₁₂ at a twelfth of the liquid's concentration. One minimum so stands for the liquid's many arrangements. Bound waters may come off as it relaxes, which leaves more than 12 outer ones, and those further ones are subtracted at water's own chemical potential. The solute's conformation isn't searched again among the waters, so it may keep an inner hydrogen bond that they would really open. A free ligand, or an ion with only water's ligands, usually has the mean of two or three independent searches. Any CCSD(T) value with outer waters is ωB97M-V's, plus what CCSD(T) changes in the reaction without them, in which each proton is for this counted as H₃O⁺ less H₂O. There is none if a species has another form among the waters.", "free_energies": "All methods share the terms for nuclear motion: a rigid rotor with B3LYP-D4's unscaled harmonic vibrations, from differences of its forces, with Grimme's free-rotor entropy for modes under about 100 cm⁻¹. Small imaginary wavenumbers, which waters' nearly free turns often give, count as real. The terms include the spin's multiplicity and the symmetry number, which for a complex and its clusters is that of its donors on the nearest ideal polyhedron, halved if it's chiral and its ligand isn't. A linear complex has the whole molecule's, if that is larger. Other forms, conformers and orbital degeneracy aren't counted. Solutes are at 1 mol/L, and water is the pure liquid.", "energies": "Final energies are single points by PySCF, in the def2-TZVPD basis with density fitting, in SMD's continuum of water at 25 °C, with SMD18's radii for Br and I and at least 2 Å for each metal. Elements past Kr have def2's scalar-relativistic core potentials, and there is no other relativity, no spin–orbit coupling and no counterpoise correction. The second continuum is C-PCM, with 1.2 times the van der Waals radii (1.32 Å for H, and at least 2.4 Å for metals) and no surface tensions. The values in a vacuum are on the same structures. There most ions with two or more negative charges don't bind their last electrons, which only the basis holds in. CCSD(T) is a composite estimate of its basis limit in a vacuum, with ωB97M-V's solvation energy added: Hartree–Fock in quadruple zeta, MP2's correlation extrapolated from triple and quadruple zeta (both by PySCF), and Psi4's DLPNO-CCSD(T) less its local MP2 in triple zeta, with its normal cut-offs, but for a tight one on pairs and looser ones on triples. The bases are jun-cc-pV(n+d)Z for H, B to F and Al to Cl, cc-pwCVnZ for the d block, and aug-cc-pwCVnZ less its highest diffuse shell for the heavier p block, with core potentials from Cu on. The d block's outer cores and the heavier p block's d shells are correlated, and other cores are frozen. On 14 small reactions of ours, the local approximation was 0.014 eV (0.6% of their mean size) from canonical CCSD(T) on average, and at most 0.04 eV (3%), and bound every complex a little too weakly.", "water": "With outer waters, a water molecule's chemical potential is the step from (H₂O)₁₂ to (H₂O)₁₃, by the means of about 16 searches of each. Without them, it's that of one molecule in the continuum, at 55.34 mol/L.", "properties": "Charges, spins and Wiberg's bond orders are of ωB97M-V's orbitals in SMD, in intrinsic atomic orbitals that are built on the free atoms' Hartree–Fock orbitals. The frontier levels are that calculation's too, where the lowest empty one is often a diffuse state, and the dipole is about the centre of mass.", "tests": "Of 464 species that were searched again with twice the starts, 13 came out over 14 kJ/mol lower with outer waters, which is 2.5 powers of ten in a constant, and 13 as much higher. The largest fall was 25 kJ/mol. Of 925 searches of outer waters on ions that had several, 1 ended over 25 kJ/mol above their middle one, or the lower of two. Such a stray is left out, but wouldn't be noticed in a complex with a ligand, which nearly always has only one. In 189 reactions with no outer waters, ωB97M-V/def2-QZVPPD was 2.9 kJ/mol from the main method on average (4.2% of their free energies' mean size). In 189 reactions with no outer waters, ωB97M-V by Psi4 was 0.9 kJ/mol from the main method on average (1.3% of their free energies' mean size).", "runs": "The runs below include those on rival forms, whose warnings needn't apply to the forms that are used."}, "doubts": ["Some of these results are doubtful; see the notes after them."], "results": [{"model": "with 12 outer waters", "equation": "[In(HO₂)₂(H₂O)₄]⁺ + HO₂⁻ ⇌ [In(HO₂)₃(H₂O)₃] + H₂O", "known_error": "Against 553 binding constants that were measured, or follow from measured constants, ωB97M-V's values with 12 outer waters were 2.5 powers of ten off on average (50% of their mean size), with a mean error of +1.8. The other methods' average misses were: PBE0-D3(BJ) 3.3, r²SCAN-D4 2.9, CCSD(T) 2.5 (on 131). Between like-charged cases that differ only in the ion or the ligand, the 2741 changes were off by 67% of their measured mean size, and 92% of the 1754 of a power of ten or more had the right sign. Within one oxidation state, the 2708 changes were off by 67% of their measured mean size, and 92% of the 1736 of a power of ten or more had the right sign. The check of ωB97M-V, whose marks were 2 powers of ten, 50% and 85%, was missed. For the 172 with a ligand that we class, like this one, as binding by two donors, the mean error was +2.3, with a standard deviation of 1.8. For the 47 with this case's charges, the mean error was +0.0, with a standard deviation of 2.1. For the 17 with this ion, the mean error was +0.4, with a standard deviation of 2.4. Too few have this ligand to give an error for those.", "scatter": "Independent searches of one solute's outer waters scatter by about 6 kJ/mol, which here is a standard deviation of about 1.5 in the value.", "log₁₀ K of binding": {"ωB97M-V": 2.8, "PBE0-D3(BJ)": 4.2, "r²SCAN-D4": 3.0}, "agreement": "The 3 methods agree in sign, and span 1.4, or 50% of ωB97M-V's value. They share the structures and the model of the water, whose errors aren't in that spread."}, {"model": "with no outer waters", "equation": "[In(HO₂)₂(H₂O)₅]⁺ + HO₂⁻ ⇌ [In(HO₂)₃(H₂O)₃] + 2 H₂O", "known_error": "Against 553 binding constants that were measured, or follow from measured constants, ωB97M-V's values with no outer waters were 9.3 powers of ten off on average (185% of their mean size), with a mean error of +9.3. The other methods' average misses were: PBE0-D3(BJ) 10.0, r²SCAN-D4 10.1, LC-ωPBE-D3(BJ) 10.4, CCSD(T) 9.1 (on 188). Between like-charged cases that differ only in the ion or the ligand, the 2741 changes were off by 121% of their measured mean size, and 93% of the 1754 of a power of ten or more had the right sign. Within one oxidation state, the 2708 changes were off by 120% of their measured mean size, and 93% of the 1736 of a power of ten or more had the right sign. The check of ωB97M-V, whose marks were 2 powers of ten, 50% and 85%, was missed. For the 172 with a ligand that we class, like this one, as binding by two donors, the mean error was +9.8, with a standard deviation of 4.6. For the 47 with this case's charges, the mean error was +7.4, with a standard deviation of 4.2. For the 17 with this ion, the mean error was +11.2, with a standard deviation of 5.1. Too few have this ligand to give an error for those.", "log₁₀ K of binding": {"ωB97M-V": 15.2, "PBE0-D3(BJ)": 16.8, "r²SCAN-D4": 15.9, "LC-ωPBE-D3(BJ)": 16.5, "CCSD(T)": 16.9}, "agreement": "The 5 methods agree in sign, and span 1.7, or 11% of ωB97M-V's value. They share the structures and the model of the water, whose errors aren't in that spread.", "in_another_continuum": {"ωB97M-V in C-PCM": 21.2}}], "free_energy's_parts_kJ_per_mol": {"ωB97M-V energy in a vacuum": -560.7, "ωB97M-V SMD solvation": 485.5, "B3LYP-D4 nuclear motion, with spin and symmetry": -11.7, "total with no outer waters": -86.9, "ωB97M-V change to the model with outer waters": 70.9, "total with 12 outer waters": -16.0}, "species": [{"species": "[In(HO₂)₂(H₂O)₅]⁺", "spin": "singlet", "coordination_number": 7, "shape": "capped octahedral", "opposite_each_other": ["H₂O and H₂O", "H₂O and O of HO₂"], "bonds_to_the_centre": [{"donor": "O of HO₂", "B3LYP-D4_lengths_Å": [2.13, 2.134], "ωB97M-V_bond_orders": [0.49, 0.48]}, {"donor": "H₂O", "B3LYP-D4_lengths_Å": [2.268, 2.314, 2.341, 2.354, 2.467], "ωB97M-V_bond_orders": [0.27, 0.26, 0.24, 0.23, 0.2]}], "ωB97M-V_charges_e": {"In": 1.58, "HO₂, on average": -0.61, "H₂O, on average": 0.13}, "the_ligands'_movable_protons_are_on": {"O": 2}, "most_positive_proton": {"on": "O", "ωB97M-V_charge_e": 0.438, "B3LYP-D4_bond_length_Å": 0.972}, "ωB97M-V_levels_eV": {"highest filled": -9.646, "lowest empty": 0.167}, "ωB97M-V_dipole_D": 9.82, "ωB97M-V_SMD_solvation_energy_kJ_per_mol": -384.3, "CCSD_T1_diagnostic": 0.0144, "B3LYP-D4_zero_point_energy_kJ_per_mol": 412.5, "symmetry_number": 1, "searched": {"relaxations by the learned potential": 528, "constitutions ranked by DFT": 51, "forms that DFT began to relax": 10}, "other_forms": [{"form": "[In(HO₂)₂(H₂O)₄]⁺", "spin": "singlet", "shape": "octahedral", "donors": {"O of HO₂": 2, "H₂O": 4}, "the_ligands'_movable_protons_are_on": {"O": 2}, "free_energy_above_it_with_no_outer_waters_kJ_per_mol": {"ωB97M-V": -17.5, "PBE0-D3(BJ)": -24.0, "r²SCAN-D4": -13.3, "LC-ωPBE-D3(BJ)": -26.6}}, {"form": "[In(HO₂)(H₂O₂)(OH)(H₂O)₃]⁺", "spin": "singlet", "shape": "octahedral", "donors": {"O of HO₂": 1, "OH of H₂O₂": 1, "OH": 1, "H₂O": 3}, "the_ligands'_movable_protons_are_on": {"O": 2, "O, bound to the centre": 1}, "free_energy_above_it_with_no_outer_waters_kJ_per_mol": {"ωB97M-V": -12.2, "PBE0-D3(BJ)": -20.3, "r²SCAN-D4": -8.3, "LC-ωPBE-D3(BJ)": -22.3}}], "forms_compared_with_outer_waters": {"about": "Each is from its own search, and as DFT left it. Their free energies are by ωB97M-V and the learned potential's vibrations, and are unsure by about 10 kJ/mol. ", "forms": [{"form": "[In(HO₂)₂(H₂O)₄]⁺", "spin": "singlet", "shape": "octahedral", "donors": {"O of HO₂": 2, "H₂O": 4}, "the_ligands'_movable_protons_are_on": {"O": 2}, "free_energy_kJ_per_mol": 0}, {"form": "[In(HO₂)(H₂O₂)(OH)(H₂O)₃]⁺", "spin": "singlet", "shape": "octahedral", "donors": {"O of HO₂": 1, "OH of H₂O₂": 1, "OH": 1, "H₂O": 3}, "the_ligands'_movable_protons_are_on": {"O": 2, "O, bound to the centre": 1}, "free_energy_kJ_per_mol": 10}, {"form": "[In(HO₂)₂(H₂O)₅]⁺", "spin": "singlet", "shape": "capped octahedral", "donors": {"O of HO₂": 2, "H₂O": 5}, "the_ligands'_movable_protons_are_on": {"O": 2}, "free_energy_kJ_per_mol": 20}]}, "its_clusters_with_outer_waters": [{"its_form_in_this_cluster": {"form": "[In(HO₂)₂(H₂O)₄]⁺", "spin": "singlet", "shape": "octahedral", "donors": {"O of HO₂": 2, "H₂O": 4}, "the_ligands'_movable_protons_are_on": {"O": 2}}, "hydrogen_bonds_given_to_the_outer_waters": 10, "hydrogen_bonds_taken_from_them": 6, "ωB97M-V_charge_on_them_e": 0.42, "B3LYP-D4_bonds_to_the_centre_Å": {"O of HO₂": [2.128, 2.139], "H₂O": [2.211, 2.257, 2.29, 2.295]}, "ωB97M-V_chemical_potential_less_that_with_no_outer_waters_kJ_per_mol": -42.6}]}, {"species": "HO₂⁻", "spin": "singlet", "the_ligands'_movable_protons_are_on": {"O": 1}, "most_positive_proton": {"on": "O", "ωB97M-V_charge_e": 0.394, "B3LYP-D4_bond_length_Å": 0.971}, "ωB97M-V_most_negative_donor's_charge_e": -0.85, "ωB97M-V_levels_eV": {"highest filled": -8.121, "lowest empty": 1.699}, "ωB97M-V_dipole_D": 3.72, "ωB97M-V_SMD_solvation_energy_kJ_per_mol": -365.7, "CCSD_T1_diagnostic": 0.021, "B3LYP-D4_zero_point_energy_kJ_per_mol": 34.9, "symmetry_number": 1, "searched": {"relaxations by the learned potential": 88, "constitutions ranked by DFT": 1, "forms that DFT began to relax": 3}, "its_clusters_with_outer_waters": [{"hydrogen_bonds_given_to_the_outer_waters": 1, "hydrogen_bonds_taken_from_them": 5, "ωB97M-V_charge_on_them_e": -0.4, "ωB97M-V_chemical_potential_less_that_with_no_outer_waters_kJ_per_mol": -34.4}, {"hydrogen_bonds_given_to_the_outer_waters": 1, "hydrogen_bonds_taken_from_them": 5, "ωB97M-V_charge_on_them_e": -0.4, "ωB97M-V_chemical_potential_less_that_with_no_outer_waters_kJ_per_mol": -32.3}, {"hydrogen_bonds_given_to_the_outer_waters": 1, "hydrogen_bonds_taken_from_them": 4, "ωB97M-V_charge_on_them_e": -0.36, "ωB97M-V_chemical_potential_less_that_with_no_outer_waters_kJ_per_mol": -36.6}]}, {"species": "[In(HO₂)₃(H₂O)₃]", "spin": "singlet", "coordination_number": 6, "shape": "octahedral", "opposite_each_other": ["H₂O and H₂O", "H₂O and O of HO₂", "O of HO₂ and O of HO₂"], "bonds_to_the_centre": [{"donor": "O of HO₂", "B3LYP-D4_lengths_Å": [2.139, 2.142, 2.153], "ωB97M-V_bond_orders": [0.47, 0.46, 0.45]}, {"donor": "H₂O", "B3LYP-D4_lengths_Å": [2.289, 2.293, 2.302], "ωB97M-V_bond_orders": [0.26, 0.26, 0.26]}], "ωB97M-V_charges_e": {"In": 1.55, "HO₂, on average": -0.62, "H₂O, on average": 0.11}, "the_ligands'_movable_protons_are_on": {"O": 3}, "most_positive_proton": {"on": "O", "ωB97M-V_charge_e": 0.432, "B3LYP-D4_bond_length_Å": 0.972}, "ωB97M-V_levels_eV": {"highest filled": -9.27, "lowest empty": 0.376}, "ωB97M-V_dipole_D": 10.91, "ωB97M-V_SMD_solvation_energy_kJ_per_mol": -202.8, "CCSD_T1_diagnostic": 0.0157, "B3LYP-D4_zero_point_energy_kJ_per_mol": 326.1, "symmetry_number": 2, "searched": {"relaxations by the learned potential": 660, "constitutions ranked by DFT": 60, "forms that DFT began to relax": 12}, "other_forms": [{"form": "[In(HO₂)₃(H₂O)₂]", "spin": "singlet", "shape": "trigonal bipyramidal", "donors": {"O of HO₂": 3, "H₂O": 2}, "the_ligands'_movable_protons_are_on": {"O": 3}, "free_energy_above_it_with_no_outer_waters_kJ_per_mol": {"ωB97M-V": 6.0, "PBE0-D3(BJ)": 1.4, "r²SCAN-D4": 10.3, "LC-ωPBE-D3(BJ)": 0.8}}, {"form": "[In(HO₂)₃(H₂O)₄]", "spin": "singlet", "shape": "pentagonal bipyramidal", "donors": {"O of HO₂": 3, "H₂O": 4}, "the_ligands'_movable_protons_are_on": {"O": 3}, "free_energy_above_it_with_no_outer_waters_kJ_per_mol": {"ωB97M-V": 21.8, "PBE0-D3(BJ)": 27.1, "r²SCAN-D4": 17.8, "LC-ωPBE-D3(BJ)": 30.5}}], "B3LYP-D4_harmonic_wavenumbers_cm⁻¹": "23 40 51 57 68 88 118 129 138 155 164 191 256 258 266 272 278 281 286 288 305 406 410 418 433 442 459 566 573 574 763 793 834 915 917 918 1295 1296 1296 1561 1568 1572 3399 3419 3444 3725 3729 3730 3782 3784 3787", "B3LYP-D4_atoms_Å": "In 0.000 0.000 0.000; O -1.183 2.697 0.522; O -1.438 1.315 0.916; O 1.698 0.391 1.246; O 2.050 -0.780 2.039; O -1.034 -1.714 -2.274; O -1.514 -0.702 -1.339; O 0.592 1.809 -1.271; O 1.387 -1.299 -1.300; O -0.388 -1.714 1.473; H -0.751 3.071 1.310; H 2.751 -1.202 1.510; H -1.116 -1.263 -3.132; H 0.063 2.488 -0.785; H 1.523 2.072 -1.176; H 0.696 -1.736 -1.857; H 1.825 -2.006 -0.798; H 0.497 -1.733 1.912; H -0.503 -2.581 1.049", "forms_compared_with_outer_waters": {"about": "Each is from its own search, and as DFT left it. Their free energies are by ωB97M-V and the learned potential's vibrations, and are unsure by about 10 kJ/mol. ", "forms": [{"form": "[In(HO₂)₃(H₂O)₃]", "spin": "singlet", "shape": "octahedral", "donors": {"O of HO₂": 3, "H₂O": 3}, "the_ligands'_movable_protons_are_on": {"O": 3}, "free_energy_kJ_per_mol": 0}, {"form": "[In(HO₂)₃(H₂O)₄]", "spin": "singlet", "shape": "pentagonal bipyramidal", "donors": {"O of HO₂": 3, "H₂O": 4}, "the_ligands'_movable_protons_are_on": {"O": 3}, "free_energy_kJ_per_mol": 9}]}, "its_clusters_with_outer_waters": [{"hydrogen_bonds_given_to_the_outer_waters": 6, "hydrogen_bonds_taken_from_them": 8, "ωB97M-V_charge_on_them_e": 0.02, "B3LYP-D4_bonds_to_the_centre_Å": {"O of HO₂": [2.139, 2.161, 2.179], "H₂O": [2.263, 2.272, 2.301]}, "ωB97M-V_chemical_potential_less_that_with_no_outer_waters_kJ_per_mol": -24.2}], "the_first_cluster's_B3LYP-D4_atoms_Å": "In 0.000 0.000 0.000; O 0.078 2.697 1.351; O -0.673 1.453 1.451; O 2.030 -0.187 0.770; O 2.366 -1.528 1.192; O -2.284 -1.152 -1.674; O -1.981 -0.029 -0.806; O 0.786 1.868 -1.089; O 0.734 -1.170 -1.792; O -0.293 -1.896 1.217; H 0.927 2.481 1.833; H 2.740 -1.926 0.360; H -1.976 -0.850 -2.572; H 0.640 2.500 -0.340; H 1.772 1.791 -1.182; H 0.086 -1.831 -2.086; H 1.587 -1.659 -1.629; H 0.652 -2.145 1.354; H -0.713 -2.598 0.633; O 2.396 1.866 2.437; H 2.326 1.027 1.907; H 2.255 1.579 3.374; O 4.402 3.033 0.982; H 4.178 3.964 0.835; H 3.721 2.702 1.618; O 1.766 0.789 4.872; H 2.074 -0.112 4.619; H 0.801 0.793 4.642; O -0.859 0.821 4.065; H -0.784 1.071 3.105; H -1.116 -0.128 4.041; O 4.896 -0.608 -2.263; H 4.821 -0.484 -3.221; H 4.452 0.182 -1.861; O -1.570 -3.470 -0.461; H -1.833 -2.688 -1.011; H -0.997 -4.005 -1.031; O 3.449 1.280 -0.954; H 3.067 0.625 -0.310; H 3.874 1.958 -0.375; O -1.750 2.109 -2.488; H -0.829 2.324 -2.256; H -1.967 1.399 -1.830; O 2.683 -1.692 3.963; H 2.612 -1.661 2.984; H 2.103 -2.421 4.230; O 3.091 -2.327 -1.257; H 3.807 -1.778 -1.681; H 3.264 -3.250 -1.497; O -1.514 -0.125 -4.086; H -0.576 -0.301 -4.258; H -1.533 0.781 -3.690; O -1.498 -1.886 3.737; H -1.074 -1.948 2.852; H -0.985 -2.483 4.302"}], "notes_on_the_results": {"doubts": ["[In(HO₂)₂(H₂O)₅]⁺: In a cluster with outer waters: It has an imaginary wavenumber of 104i cm⁻¹, which was counted as real, so it may not be a minimum."]}, "run_times": ["a search by a learned potential (OrbMol-v2, with a cheap continuum), with single points by B3LYP-D4 in C-PCM water in PySCF, 3 runs (3 to 22 atoms): 18 to 419 s each on 8 vCPUs (AMD EPYC, Intel Xeon).", "relaxation of the likeliest forms by B3LYP-D4 in C-PCM water, in PySCF, 5 runs (19 to 22 atoms): 111 to 937 s each on 8 vCPUs (AMD EPYC, Intel Xeon).", "a search by a learned potential (OrbMol-v2, with a cheap continuum), with single points and forces by B3LYP-D4 in C-PCM water in PySCF, 2 runs (22 atoms): 405 to 562 s each on 8 vCPUs (AMD EPYC).", "relaxation of the likeliest forms by B3LYP-D4 in C-PCM water, in PySCF, 2 runs (3 atoms): 17 to 31 s each on 4 vCPUs (AMD EPYC).", "vibrations by B3LYP-D4 in C-PCM water, in PySCF, 2 runs (3 atoms): 5 to 7 s each on 4 vCPUs (AMD EPYC).", "def2-TZVPD single points in PySCF, in four functionals in SMD water, and in ωB97M-V also in C-PCM and a vacuum, 13 runs (3 to 22 atoms): 11 to 825 s each on 4 vCPUs (AMD EPYC, Intel Xeon).", "vibrations by B3LYP-D4 in C-PCM water, in PySCF, 6 runs (16 to 22 atoms): 215 to 618 s each on 16 vCPUs (AMD EPYC, Intel Xeon).", "a search for forms with more bound waters by a learned potential (OrbMol-v2, with a cheap continuum), with single points by B3LYP-D4 in C-PCM water in PySCF (22 atoms): 44 s on 8 vCPUs (AMD EPYC).", "a search of outer waters by a learned potential (OrbMol-v2, with a cheap continuum), 9 runs (39 to 58 atoms): 526 to 1,030 s each on 32 vCPUs (AMD EPYC, Intel Xeon).", "relaxation with outer waters by B3LYP-D4 in C-PCM water, in PySCF, 9 runs (39 to 58 atoms): 289 to 2,270 s each on 16 vCPUs (AMD EPYC, Intel Xeon).", "def2-TZVPD single points in PySCF, in three functionals in SMD water, 6 runs (55 to 58 atoms): 675 to 1,022 s each on 32 vCPUs (AMD EPYC, Intel Xeon).", "vibrations with outer waters by B3LYP-D4 in C-PCM water, in PySCF, 8 runs (39 to 58 atoms): 663 to 2,702 s each on 32 vCPUs (AMD EPYC).", "def2-TZVPD single points in PySCF, in three functionals in SMD water, 3 runs (39 atoms): 1,070 to 1,214 s each on 8 vCPUs (AMD EPYC).", "a search by a learned potential (OrbMol-v2, with a cheap continuum), with single points by B3LYP-D4 in C-PCM water in PySCF (22 atoms): 248 s on 16 vCPUs (AMD EPYC).", "a search by a learned potential (OrbMol-v2, with a cheap continuum), with single points and forces by B3LYP-D4 in C-PCM water in PySCF, 2 runs (22 to 25 atoms): 288 to 500 s each on 16 vCPUs (AMD EPYC)."]}